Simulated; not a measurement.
{"formula": "AuInS2", "space_group": "Pnma", "property": "Mössbauer parameters", "of": {"nucleus": "197Au"}, "method": {"name": "r²SCAN+rVV10", "program": "dft", "known_error": "Those of linear gold(I) were 11 to 38% too small, and those of square-planar gold(III) up to 1.9 mm/s off, most of all where the measured one is near zero."}, "notes": ["Spin–orbit coupling is left out, which can move the gradients at and beside Au and In. In our tests it moved some heavy elements' by next to nothing, and Bi's in Bi₂Se₃ by over half.", "The remaining notes are on the crystal's structure and ground state.", "The gap in r²SCAN+rVV10 is typically 20 to 30% too narrow, by our tests."], "structure": {"cell": {"a": 7.141, "b": 3.701, "c": 14.681}, "sites": [["Au", "4c", 0.0217, 0.25, 0.1103], ["In", "4c", 0.4275, 0.25, 0.8935], ["S", "4c", 0.2431, 0.25, 0.3116], ["S", "4c", 0.3254, 0.25, 0.06]], "relaxed_in": "r²SCAN+rVV10", "starting_structure": "a calculated one from the Alexandria database"}, "values": {"sites": {"Au": {"isomer_shift_mm_per_s": null, "quadrupole_splitting_mm_per_s": -5.26, "Vzz_1e21_V_per_m2": -49.4, "asymmetry": 0.14, "Vzz_axis": "towards a neighbouring S"}}}, "ground_state": {"method": "r²SCAN+rVV10", "program": "dft", "energy_above_hull_meV_per_atom": 86, "magnetic_order": "none"}, "notes_on_the_results": {"notes": ["The parameters are for atoms at rest. Velocities are for the γ ray of 77.3 keV. The splitting has the sign of eQVzz, for the ground level's tabulated quadrupole moment Q of +547 mb (Stone, IAEA, INDC(NDS)-0833, 2021).", "At Au the isomer shift comes out as +1.91 mm/s.", "By Löwdin's projections in the DFT code, Au's d orbitals hold 9.68 electrons, and dxy + dx²−y² − (dxz + dyz)/2 − dz² is +0.25, with z along the axis of Vzz. These counts move charge from anions to cations, so they compare only between sites with like neighbours, and to about 0.03 electron. A positive imbalance makes Vzz more positive, but uneven p orbitals, which aren't counted, often outweigh it.", "The isomer shift is against a source in Pt, from the density at the nucleus by a straight line that is fitted to the measured shifts of 12 sites. It misses those by nearly a fifth of their range, so the shift isn't given as a value.", "The remaining notes are on the crystal's structure and ground state.", "The crystal lies 86 meV per atom above another structure of this formula, one from OQMD in space group R-3m."]}, "run_times": {"this_property": ["r²SCAN+rVV10 single point with electric field gradients (16 atoms, 96 k-points): 32 s on 4 vCPUs (Intel Xeon).", "r²SCAN+rVV10 single point (16 atoms, 96 k-points): 63 s on 4 vCPUs (Intel Xeon).", "Together these used 6.3 vCPU-minutes."]}}